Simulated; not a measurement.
{"formula": "Ca3P2", "space_group": "Ia-3", "property": "orbital make-up of the electronic states", "method": {"name": "r²SCAN+rVV10, with Löwdin's projections of the states", "program": "our DFT code", "known_error": "In our tests on 61 crystals, our DFT code and VASP agreed within 0.05 eV on a centre and 1 point on a share nine times in ten, but another choice of orbitals often changes a share by 10 to 60% of itself, and typically moves a centre by 0.1 eV, or by 0.3 for an early metal's d and 0.7 for a metal's p."}, "notes": ["Our DFT code projects the states on free atoms' orbitals, made orthogonal by Löwdin's method, and our own script averages over energy, so counts and shares are approximate.", "A shell's centre is the mean energy of the middle 80% of its filled states, over all its element's atoms, and its marks are the means around their 10% and 90% points. Its count includes its share of the bonds, so a formally empty shell has one too.", "Energies are from the valence-band top, and states are counted down to −17 eV. A shell may have gaps between its marks, so its centre is a mean and needn't be a level. Weight in a distant band can pull a mark far out, and the centre too.", "The shares of the highest filled and the lowest empty state are means over any states that are degenerate with them. Those within 0.3 eV can differ, since a flatter band nearby can outweigh that state.", "The rest of the states lies in shells that aren't named, such as most elements' outer s, or in no orbital, as between the atoms. At the lowest empty state it is so large that the named shells are a poor description. Most metals' empty p shells aren't projected on, so their neighbours' counts and shares take in part of that weight.", "The empty d shell of Ca is projected on for the shares, and not for the counts.", "The d shell of Ca is wide enough to take in part of the neighbours' states, so its weight in the filled states can be too high.", "The remaining notes are on the crystal's structure and ground state.", "The gap in r²SCAN+rVV10 is typically 20 to 30% too narrow, by our tests."], "caution": "The crystal's structure or ground state is in some doubt; see the notes after the results.", "structure": {"cell": {"a": 13.36}, "sites": [["Ca", "48e", 0.0977, 0.1384, 0.632], ["P", "8a", 0, 0, 0], ["P", "24d", 0.2846, 0, 0.25]], "relaxed_in": "r²SCAN+rVV10", "starting_structure": "a guess, made by putting other elements into another crystal's structure, and relaxing or resizing it with learned potentials"}, "values": {"filled_shells": {"P 3p": {"electrons_per_atom": 5.0, "centre_eV": -0.54, "lower_mark_eV": -1.5, "upper_mark_eV": -0.1}}, "shares_within_0.3_eV_of_the_valence_band_top_percent": {"P 3p": 77, "Ca 3d": 20, "the rest": 3}, "shares_within_0.3_eV_of_the_conduction_band_bottom_percent": {"Ca 3d": 67, "P 3p": 2, "the rest": 31}, "shares_of_the_highest_filled_state_percent": {"P 3p": 78, "Ca 3d": 20, "the rest": 2}, "shares_of_the_lowest_empty_state_percent": {"Ca 3d": 58, "the rest": 42}}, "ground_state": {"method": "r²SCAN+rVV10", "program": "our DFT code", "energy_above_hull_meV_per_atom": 29, "magnetic_order": "none"}, "notes_on_the_results": {"notes": ["The remaining notes are on the crystal's structure and ground state.", "The crystal lies 29 meV per atom above another structure of this formula, one from OQMD in space group C2/m."]}, "run_times": {"this_property": ["Our DFT code, r²SCAN+rVV10 single point with density of states, 2 runs (40 atoms, 3×3×3 k-mesh, 6×6×6 k-mesh for the density of states): 55 to 63 s each on 16 vCPUs (AMD EPYC).", "Of these, the runs added for the analysis of the shells (methods run: r²SCAN+rVV10) used 17 vCPU-minutes.", "Of these, the runs added for the analysis of the band edges (methods run: r²SCAN+rVV10) used 15 vCPU-minutes.", "A calculation may also rest on runs that weren't added for it."]}}